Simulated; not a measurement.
{"formula": "ErMoO4F", "space_group": "P2_1/c", "property": "point defect", "of": {"defect": "S on F's site"}, "method": {"name": "HSE06 supercell at one k-point, with the atoms held where r²SCAN left them after a search in PBEsol, and corrected for its size", "program": "VASP 6.6.1, with our DFT code for the band gap and the permittivities, and pydefect 0.10.1 for the correction"}, "notes": ["Charges from +3 to −1 were calculated, in a supercell of 84 atoms whose images lie 9.8 Å apart. There, at one mean-value k-point, away from Γ, VASP relaxed 16 defect structures with PBEsol, and then, with r²SCAN, the best at each charge that the defect held. A relaxation stops, often at its first step in the second functional, once it is predicted to gain under 4 meV more in the first or 8 meV in the second, and that gain is counted. One that runs out of steps may have up to 50 meV left. The size correction (after Kumagai and Oba) uses a static permittivity of 8.9 to 11.6 by axis.", "In such a compound of Mo, HSE06's gap may be too wide as well as too narrow, and the levels' depths err with it.", "The remaining notes are on the crystal's structure and ground state.", "Er is calculated as trivalent, with its 4f electrons held in the core, so their moment and levels are left out. Its PAW file is pslibrary's, regenerated with an added f projector that was set by agreement with VASP.", "The gap in r²SCAN is usually too narrow, but the 4f levels that are left out, above all Pr's and Tb's, can really lie inside a wide gap, and make the real one narrower still."], "caution": "Some of these results are doubtful; see the notes after them.", "values": {"host_band_gap_eV": 5.24, "stable_charges": [3, 1, -1], "further_charges_may_be_stable": true, "transition_levels": [{"charges": "+3/+1", "above_valence_band_eV": 2.5, "below_conduction_band_eV": 2.74}, {"charges": "+1/-1", "above_valence_band_eV": 3.23, "below_conduction_band_eV": 2.0}]}, "structure": {"cell": {"a": 5.161, "b": 12.183, "c": 6.587, "beta": 113.22}, "sites": [["Er", "4e", 0.1388, 0.0506, 0.3006], ["Mo", "4e", 0.4221, 0.1437, 0.871], ["O", "4e", 0.1905, 0.0651, 0.9625], ["O", "4e", 0.2602, 0.6536, 0.4039], ["O", "4e", 0.3081, 0.2219, 0.2945], ["O", "4e", 0.4976, 0.069, 0.6628], ["F", "4e", 0.0427, 0.5984, 0.9623]], "relaxed_in": "r²SCAN", "starting_structure": "a calculated one from the Materials Project"}, "ground_state": {"method": "r²SCAN", "program": "our DFT code", "energy_above_hull_meV_per_atom": 0, "magnetic_order_without_4f_moments": "none"}, "notes_on_the_results": {"notes": ["VASP then ran HSE06 on five of the defect's structures and on the perfect cell, with the atoms held. Those are the states that were stable in r²SCAN or might become so, and the hybrid hasn't tested any other charge. The valence-band top is the perfect cell's highest level, moved by r²SCAN's step from its k-point to the true top, and the gap of 5.2 eV is HSE06's by our DFT code. The 4f electrons of Er are held in the core, so any band edge, level or trapping that they would bring is left out.", "As the Fermi level rises through the gap, the defect's charge goes from +3 to +1, then −1. (+3/+1) lies 2.50 eV above the valence-band top and 2.74 eV below the conduction-band bottom. It takes more than one electron at once (negative U), and there the charge +2 lies 0.15 eV higher. (+1/−1) lies 3.23 eV above the valence-band top and 2.00 eV below the conduction-band bottom. It takes more than one electron at once, but there the charge 0 lies 0.08 eV higher, so near that a negative U isn't shown.", "Counting from the valence-band top, the study from r²SCAN's energies, in the same gap, has (+3/+1) at 2.35 eV; (+1/0) at 3.12 eV; (0/−1) at 3.13 eV.", "At a charge of −1, it has 1 Mo at 2.54 Å, 2 Er at 2.55 to 2.64 Å, 6 O at 2.88 to 2.96 Å and 1 F at 3.05 Å, where F had 2 Er at 2.19 to 2.26 Å, 1 F at 2.52 Å, 1 Mo at 2.59 Å and 5 O at 2.60 to 2.92 Å, and lies 0.6 Å off the site. At a charge of +1, it has 1 O at 1.66 Å, where F had 2 Er at 2.19 to 2.26 Å, 1 F at 2.52 Å, 1 Mo at 2.59 Å and 2 O at 2.60 Å (of which 2 Er are now 2.64 to 3.49 Å away, 1 Mo is now 3.50 Å away, 2 O are now 3.47 to 3.54 Å away and 1 F is now 3.25 Å away), and lies 1.3 Å off the site. At a charge of +3, it has 2 O at 1.58 to 1.63 Å, where F had 2 Er at 2.19 to 2.26 Å, 1 F at 2.52 Å, 1 Mo at 2.59 Å and 2 O at 2.60 Å (of which 2 Er are now 2.90 to 3.43 Å away, 1 Mo is now 3.65 Å away, 2 O are now 3.49 to 3.72 Å away and 1 F is now 3.06 Å away), and lies 1.4 Å off the site, and one O atom has moved 1.1 Å towards the defect's site.", "At a charge of +3, HSE06 leaves a force of 0.8 eV/Å, net of any in the perfect cell, on an atom, so that state might gain up to some tenths of an eV by relaxing.", "No charge more positive than +3 was calculated, though it may reach one, so a level may be missing. Only the nearest neighbours are listed, so longer bonds may be left out."], "on_the_method": {"known_error": "Only two deep acceptors' levels were checked, which were 0.06 and 0.13 eV deeper than measured."}}, "run_times": {"this_property": ["Our DFT code, r²SCAN single point (28 atoms, 24 k-points): 15 s on 4 vCPUs (AMD EPYC).", "Our DFT code, HSE06 single point with band energies (28 atoms, 18 k-points, bands at 3 k-points): 3.5 min on 16 vCPUs (AMD EPYC).", "Our DFT code, r²SCAN single point with band energies (28 atoms, 48 k-points, bands at 4 k-points): 10 s on 16 vCPUs (AMD EPYC).", "Our DFT code, r²SCAN DFPT Γ-point phonons, permittivity and Born charges with their ground state (28 atoms, 24 k-points): 32 min on 16 vCPUs (Intel Xeon).", "pydefect, finite-size charge corrections, 21 runs: 2 to 4 s each on 4 vCPUs, summing to 50 s.", "Its runs, timed or not, include those on the perfect crystal, and the semilocal search for the defect's structures."]}}